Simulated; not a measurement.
{"formula": "NaBa4Sb3O12", "space_group": "Im-3m", "property": "phonon spectrum", "method": {"name": "harmonic phonons by finite displacements in r²SCAN", "program": "The DFT code for the forces and phonopy 4.13 for the interpolation, with our own scripts for the force constants and sums", "known_error": "In our tests of r²SCAN on insulators without moments, the highest optical frequency at Γ, without any longitudinal shift, was typically 1.3% from the measured one (91 crystals) and the entropy at 298 K 1.2% (62), with nine in ten within about 6 and 4%, but one soft polar mode was 30% too low."}, "notes": ["The force constants are from frozen waves at 5 distinct wavevectors, on a superlattice that is at least 16 Å across.", "The LO–TO splitting is from Born charges and ε∞ found by perturbation theory with r²SCAN.", "The optical frequencies at Γ are without the shift of the longitudinal modes.", "The sums over the modes are given whether or not the crystal survives to each temperature, and leave out anharmonicity and thermal expansion.", "An instability between the calculated wavevectors could be missed, as could a weak one to a uniform strain.", "The Debye temperature is that of a Debye spectrum with the same mean frequency, and can lie far from the usual one, which rests on the sound waves.", "The dispersion's lines are in the reciprocal axes of the conventional cell, and run from Γ up to the wave that doubles the primitive cell. A point with * is interpolated, which is least sure for the lowest branches, and can make a real mode imaginary. At ζ = 0 the longitudinal modes have their shift for that direction.", "The values leave out spin–orbit coupling.", "The remaining notes are on the crystal's structure and ground state.", "The gap in r²SCAN is typically 20 to 30% too narrow, by our tests."], "structure": {"cell": {"a": 8.3}, "sites": [["Na", "2a", 0, 0, 0], ["Ba", "8c", 0.25, 0.25, 0.25], ["Sb", "6b", 0, 0.5, 0.5], ["O", "12d", 0.25, 0, 0.5], ["O", "12e", 0.2724, 0, 0]], "relaxed_in": "r²SCAN", "starting_structure": "a measured one from the Crystallography Open Database"}, "values": {"has_imaginary_modes": false, "highest_frequency_cm-1": 792, "optical_frequencies_at_gamma_cm-1": [63, 94, 94, 94, 96, 96, 99, 99, 99, 116, 116, 116, 130, 130, 130, 161, 161, 161, 208, 208, 208, 212, 212, 212, 229, 229, 229, 248, 248, 248, 254, 254, 254, 326, 326, 326, 330, 330, 330, 356, 356, 356, 407, 407, 407, 468, 545, 545, 545, 575, 575, 732, 732, 739, 752, 752, 752], "highest_longitudinal_frequency_at_gamma_cm-1": 775, "frequencies_at_zone_boundary_cm-1": {"N": [68, 73, 76, 76, 92, 94, 96, 97, 103, 106, 109, 118, 124, 140, 144, 145, 150, 154, 164, 164, 165, 167, 177, 189, 197, 199, 215, 227, 233, 252, 255, 260, 262, 273, 276, 286, 311, 311, 316, 316, 330, 343, 347, 352, 396, 407, 415, 420, 503, 517, 546, 570, 593, 595, 732, 733, 736, 740, 754, 783], "H": [74, 74, 74, 78, 78, 78, 101, 101, 101, 114, 114, 114, 116, 118, 118, 118, 143, 143, 143, 149, 149, 208, 208, 208, 216, 216, 216, 220, 220, 220, 258, 258, 258, 278, 278, 278, 310, 310, 310, 317, 317, 317, 363, 363, 363, 429, 429, 429, 527, 527, 546, 546, 546, 652, 722, 722, 744, 757, 757, 757]}, "dispersion_cm-1": {"(ζ, 0, 0)": {"ζ = 0": [0, 0, 0, 63, 94, 94, 96, 96, 98, 99, 99, 99, 116, 116, 116, 130, 130, 140, 161, 161, 169, 208, 208, 208, 212, 212, 229, 229, 229, 246, 248, 248, 248, 254, 254, 315, 326, 326, 330, 330, 330, 356, 356, 356, 407, 407, 407, 414, 468, 545, 545, 575, 575, 600, 731, 731, 739, 752, 752, 775], "ζ = 1/2": [60, 60, 70, 91, 91, 93, 96, 104, 104, 104, 105, 110, 112, 126, 126, 140, 140, 159, 159, 170, 170, 170, 176, 188, 215, 215, 219, 221, 221, 252, 257, 257, 259, 268, 268, 302, 303, 316, 316, 323, 331, 331, 357, 357, 386, 418, 418, 421, 493, 546, 546, 556, 567, 617, 728, 731, 737, 754, 754, 772], "ζ = 1": [74, 74, 74, 78, 78, 78, 101, 101, 101, 114, 114, 114, 116, 118, 118, 118, 143, 143, 143, 149, 149, 208, 208, 208, 216, 216, 216, 220, 220, 220, 258, 258, 258, 278, 278, 278, 310, 310, 310, 317, 317, 317, 363, 363, 363, 429, 429, 429, 527, 527, 546, 546, 546, 652, 722, 722, 744, 757, 757, 757]}, "(ζ, ζ, 0)": {"ζ = 0": [0, 0, 0, 63, 94, 94, 96, 96, 98, 99, 99, 99, 116, 116, 116, 130, 130, 140, 161, 161, 169, 208, 208, 208, 212, 212, 229, 229, 229, 246, 248, 248, 248, 254, 254, 315, 326, 326, 330, 330, 330, 356, 356, 356, 407, 407, 407, 414, 468, 545, 545, 575, 575, 600, 731, 731, 739, 752, 752, 775], "ζ = 1/4*": [45, 46, 67, 75, 93, 93, 96, 96, 100, 101, 102, 105, 122, 127, 130, 135, 142, 143, 161, 168, 178, 184, 190, 198, 203, 217, 218, 220, 226, 243, 251, 255, 258, 262, 269, 311, 312, 320, 324, 326, 337, 345, 346, 354, 402, 407, 411, 417, 482, 536, 546, 573, 585, 596, 732, 733, 736, 747, 753, 780], "ζ = 1/2": [68, 73, 76, 76, 92, 94, 96, 97, 103, 106, 109, 118, 124, 140, 144, 145, 150, 154, 164, 164, 165, 167, 177, 189, 197, 199, 215, 227, 233, 252, 255, 260, 262, 273, 276, 286, 311, 311, 316, 316, 330, 343, 347, 352, 396, 407, 415, 420, 503, 517, 546, 570, 593, 595, 732, 733, 736, 740, 754, 783]}, "(ζ, ζ, ζ)": {"ζ = 0": [0, 0, 0, 63, 94, 94, 96, 96, 98, 99, 99, 99, 116, 116, 116, 130, 130, 140, 161, 161, 169, 208, 208, 208, 212, 212, 229, 229, 229, 246, 248, 248, 248, 254, 254, 315, 326, 326, 330, 330, 330, 356, 356, 356, 407, 407, 407, 414, 468, 545, 545, 575, 575, 600, 731, 731, 739, 752, 752, 775], "ζ = 1/2": [81, 81, 81, 90, 90, 90, 91, 91, 92, 104, 104, 104, 148, 148, 149, 149, 149, 150, 150, 150, 177, 177, 177, 192, 207, 207, 207, 211, 254, 254, 254, 257, 257, 257, 280, 280, 313, 313, 313, 327, 327, 343, 343, 343, 400, 411, 411, 411, 517, 517, 517, 590, 590, 590, 735, 735, 735, 740, 740, 792], "ζ = 1": [74, 74, 74, 78, 78, 78, 101, 101, 101, 114, 114, 114, 116, 118, 118, 118, 143, 143, 143, 149, 149, 208, 208, 208, 216, 216, 216, 220, 220, 220, 258, 258, 258, 278, 278, 278, 310, 310, 310, 317, 317, 317, 363, 363, 363, 429, 429, 429, 527, 527, 546, 546, 546, 652, 722, 722, 744, 757, 757, 757]}}, "density_of_states": {"bin_width_cm-1": 40, "percent_of_modes": [0, 5, 16, 10, 9, 8, 10, 7, 8, 2, 5, 0, 2, 3, 4, 1, 0, 0, 8, 2]}, "mean_frequency_cm-1": 299, "mean_frequency_by_element_cm-1": {"Na": 253, "Ba": 104, "Sb": 231, "O": 386}, "debye_temperature_of_the_mean_frequency_K": 574, "widest_gap_cm-1": 70, "branch_groups": [{"branches": 48, "range_cm-1": [0, 429], "kinetic_energy_percent": {"O": 51, "Ba": 25, "Sb": 18}}, {"branches": 6, "range_cm-1": [468, 652], "kinetic_energy_percent": {"O": 99}}, {"branches": 6, "range_cm-1": [722, 792], "kinetic_energy_percent": {"O": 91}}], "zero_point_energy_meV_per_atom": 55.7, "vibrational_free_energy_meV_per_atom": {"50 K": 55, "100 K": 53, "200 K": 41, "298 K": 20, "600 K": -83, "1000 K": -275}, "vibrational_entropy_J_per_K_mol_atoms": {"50 K": 1.9, "100 K": 7.0, "200 K": 16.7, "298 K": 24.2, "600 K": 39.7, "1000 K": 52.0}, "isochoric_heat_capacity_J_per_K_mol_atoms": {"50 K": 4.4, "100 K": 10.5, "200 K": 17.3, "298 K": 20.4, "600 K": 23.5, "1000 K": 24.4}, "isochoric_specific_heat_at_298_K_J_per_g_K": 0.361, "mean_on_site_force_constant_N_per_m": {"Na": 90, "Ba": 102, "Sb": 551, "O": 178}, "rms_displacement_along_one_axis_at_298_K_Å": {"Na": 0.082, "Ba": 0.081, "Sb": 0.054, "O": 0.093}, "rms_displacement_along_one_axis_at_0_K_Å": {"Na": 0.055, "Ba": 0.036, "Sb": 0.029, "O": 0.061}}, "ground_state": {"method": "r²SCAN", "program": "dft", "energy_above_hull_meV_per_atom": 0, "magnetic_order": "none"}, "notes_on_the_results": {"notes": ["The zone's boundary is listed only where a wave doubles the cell. The softest mode there has 83% of its kinetic energy on Ba and 13% on Sb, and moves the atoms mostly across the wavevector. Ba moves furthest."]}, "run_times": {"this_property": ["r²SCAN single point (20 atoms, 4×4×4 k-mesh): 13 s on 4 vCPUs (AMD EPYC).", "r²SCAN single point, 27 runs: from 11 s (20 atoms, 4×4×4 k-mesh) to 41 s (80 atoms, 16 k-points) on 16 vCPUs (AMD EPYC), summing to 12 min.", "r²SCAN DFPT permittivity and Born charges with their ground state (20 atoms, 4×4×4 k-mesh, further k-points of its own for the field's response): 15 s on 16 vCPUs (AMD EPYC).", "phonopy, phonon spectrum and thermal properties from given force constants (20 atoms): 3 s on 4 vCPUs (AMD EPYC).", "phonopy, phonon density of states from given force constants (20 atoms): 2 s on 4 vCPUs (AMD EPYC).", "phonopy, phonon dispersion from given force constants (20 atoms): 2 s on 4 vCPUs (AMD EPYC).", "Together these used 3.2 vCPU-hours."]}}